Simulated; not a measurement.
{"formula": "Ca5(BO3)3F", "space_group": "Cm", "property": "relaxed structure and ground state", "method": {"name": "r²SCAN0", "program": "dft", "in_general": "The crystal is relaxed with density functional theory in a plane-wave PAW code, using r²SCAN0, a hybrid of r²SCAN with a quarter of exact exchange, with spin. DFT starts from a learned potential's guess (PET-MAD or PET-OMat) where that lies near the starting structure, and from the starting structure too where the guess goes far. A few collinear magnetic orders are tried wherever a moment survives, and the relaxation keeps the starting symmetry unless such an order lowers it. All this is at 0 K, for perfectly ordered crystals, without zero-point energy, spin–orbit coupling, a Hubbard U or long-range dispersion forces. Here r²SCAN relaxes each crystal first and searches its magnetic orders. r²SCAN0 then relaxes it again on a coarser k-mesh, and its energy is corrected to the usual mesh by the change that r²SCAN shows between the two. In HSE06, where we tested it, that leaves an error of about 2 meV per atom in an insulator, and up to 20 in a metal. Where both functionals give a crystal no moments and a gap of over 0.15 eV, and r²SCAN shows that the coarser mesh displaces its structure, that is corrected in the same way."}, "structure": {"cell": {"a": 8.098, "b": 15.981, "c": 3.523, "beta": 100.8}, "sites": [["Ca", "2a", 0, 0, 0], ["Ca", "4b", 0.1118, 0.3823, 0.2922], ["Ca", "4b", 0.235, 0.1782, 0.6352], ["B", "2a", 0.3543, 0, 0.6751], ["B", "4b", 0.4189, 0.304, 0.0481], ["O", "2a", 0.1827, 0, 0.5873], ["O", "4b", 0.0562, 0.1455, 0.0596], ["O", "4b", 0.2641, 0.3272, 0.8467], ["O", "4b", 0.4313, 0.2282, 0.2341], ["O", "4b", 0.4411, 0.0741, 0.7199], ["F", "2a", 0.7951, 0, 0.3918]], "relaxed_in": "r²SCAN0", "starting_structure": "a measured one from the Crystallography Open Database", "before_relaxation": {"space_group": "Cm", "cell": {"a": 8.129, "b": 16.051, "c": 3.539, "beta": 100.94}, "sites": [["Ca", "2a", 0, 0, 0], ["Ca", "4b", 0.1125, 0.3825, 0.2958], ["Ca", "4b", 0.2343, 0.1782, 0.6337], ["B", "2a", 0.3556, 0, 0.674], ["B", "4b", 0.42, 0.3043, 0.047], ["O", "2a", 0.1826, 0, 0.581], ["O", "4b", 0.0566, 0.1439, 0.055], ["O", "4b", 0.263, 0.3278, 0.843], ["O", "4b", 0.4359, 0.2293, 0.235], ["O", "4b", 0.444, 0.0737, 0.722], ["F", "2a", 0.7952, 0, 0.388]]}}, "values": {"volume_Å3_per_atom": 12.44, "density_g_per_cm3": 2.94, "formation_energy_eV_per_atom": -3.271, "band_gap_eV": 7.12, "least_direct_gap_eV": 7.12, "magnetic_order": "none"}, "measured": ["Measured at an unlisted temperature: a = 8.129 Å, b = 16.051 Å, c = 3.539 Å and β = 100.94° (Acta Crystallographica C 45, 1861, 1989; COD 2018872). The relaxed volume is 1.2% smaller. In the measured cell, the relaxed fractional coordinates put every atom within 0.04 Å of its measured place."], "notes_on_the_results": {"notes": ["Relaxed Ca₅(BO₃)₃F: space group Cm, 18 atoms in the primitive cell, 12.44 Å³ per atom, 2.94 g/cm³", "Neighbours: Ca1 has 4 O (1 at 2.26, 1 at 2.31 and 2 at 2.37 Å) and 2 F at 2.35 and 2.45 Å [CaO₄F₂ octahedron, angles 81 to 101°]. Ca2 has 5 O (2 at 2.28, 2 at 2.33 and 1 at 2.34 Å) and 1 F at 2.38 Å [CaO₅F octahedron, angles 80 to 99°]. Ca3 has 8 O (6 at 2.32 to 2.52 and 2 at 2.88 to 3.00 Å). B1 and B2 have 3 O at 1.37 Å. O1 has 1 B at 1.37 Å and 4 Ca (1 at 2.26, 1 at 2.31 and 2 at 2.88 Å). O2, O3 and O5 have 1 B at 1.37 Å and 3 Ca at 2.28 to 2.49 Å. O4 has 1 B at 1.37 Å and 4 Ca (3 at 2.28 to 2.52 and 1 at 3.00 Å). F has 4 Ca (1 at 2.35, 2 at 2.38 and 1 at 2.45 Å). The shortest Ca–B distance is 2.75 Å and Ca–Ca 3.52 Å.", "Formation energy: −3.271 eV per atom, from fcc Ca (space group Fm-3m), α-rhombohedral B (space group R-3m), O₂ molecules and F₂ molecules.", "Magnetism: no moments.", "r²SCAN had relaxed the crystal to 12.56 Å³ per atom.", "Band gap (r²SCAN0): 7.12 eV, direct, at Γ. On this structure r²SCAN's gap is 4.92 eV, and direct."]}, "run_times": {"this_calculation": ["r²SCAN single point, 2 runs (18 atoms): 6 s (15 k-points) and 28 s (48 k-points, spin-polarised) on 4 vCPUs (AMD EPYC).", "r²SCAN single point, 2 runs (18 atoms, 192 k-points): 8 to 10 s each on 16 vCPUs (AMD EPYC).", "r²SCAN relaxation (18 atoms, 48 k-points, 5 steps): 12 s on 16 vCPUs (Intel Xeon).", "r²SCAN0 relaxation (18 atoms, 15 k-points, 5 steps): 30 s on 16 vCPUs (Intel Xeon).", "r²SCAN single point with band energies (18 atoms, 48 k-points, bands at 94 k-points): 23 s on 16 vCPUs (Intel Xeon).", "r²SCAN single point with band energies (18 atoms, 48 k-points, bands at 15 k-points): 16 s on 4 vCPUs (AMD EPYC).", "r²SCAN0 single point with band energies (18 atoms, 24 k-points, bands at 1 k-point): 27 s on 16 vCPUs (Intel Xeon).", "Together these used 33 vCPU-minutes."]}}